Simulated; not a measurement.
{"formula": "CaMnO3", "space_group": "I4/mcm", "property": "electric field gradients and quadrupole couplings", "method": {"name": "r²SCAN+U (U = 1.7 eV on Mn)", "program": "dft", "known_error": "In our tests on 74 crystals, none a known magnet or with a U, 83 quadrupole couplings lay typically 10% from the measured ones, but small ones can be far off, and in four salts with nearly degenerate d orbitals Fe's Mössbauer splittings were mostly 1.6 to 3 times too large."}, "notes": ["The gradients are for atoms at rest. Vzz is the tensor's principal value of largest size. A coupling is the size of eQVzz/h, for the isotope's tabulated quadrupole moment Q (Stone, IAEA, INDC(NDS)-0833, 2021). A site's number counts its element's sites in the structure's order.", "The gradients are those of the magnetic state, whose order, uneven filling of the orbitals or slight distortion can give a site a gradient or an asymmetry that the structure's symmetry forbids. Where it makes a site's atoms differ, the largest is given. An NQR line leaves out the hyperfine field of that order, which would split it.", "The remaining notes are on the crystal's structure and ground state.", "In our tests on oxides, the gap in r²SCAN with a U missed measured ones by 0.5 eV on average, and was about as often too wide as too narrow.", "r²SCAN+U can choose the wrong magnetic order, or give one to a crystal that really has none."], "caution": "The crystal's structure or ground state is in some doubt; see the notes after the results.", "values": {"sites": {"Ca": {"Vzz_1e21_V_per_m2": -3.18, "asymmetry": 0.01, "isotope": "43Ca", "quadrupole_coupling_size_MHz": 3.14, "highest_NQR_line_MHz": 0.672}, "Mn": {"Vzz_1e21_V_per_m2": 1.38, "asymmetry": 0.47, "Vzz_axis": "along c (towards a neighbouring O)", "isotope": "55Mn", "quadrupole_coupling_size_MHz": 11.0, "highest_NQR_line_MHz": 3.18}, "O1": {"Vzz_1e21_V_per_m2": 11.4, "asymmetry": 0.05, "isotope": "17O", "quadrupole_coupling_size_MHz": 7.04, "highest_NQR_line_MHz": 2.11}, "O2": {"Vzz_1e21_V_per_m2": 10.7, "asymmetry": 0.14, "isotope": "17O", "quadrupole_coupling_size_MHz": 6.63, "highest_NQR_line_MHz": 1.98}}}, "structure": {"cell": {"a": 5.216, "c": 7.57}, "sites": [["Ca", "4b", 0, 0.5, 0.25], ["Mn", "4c", 0, 0, 0], ["O", "4a", 0, 0, 0.25], ["O", "8h", 0.1959, 0.6959, 0]], "relaxed_in": "r²SCAN+U (U = 1.7 eV on Mn)", "starting_structure": "a calculated one from the Open Quantum Materials Database"}, "ground_state": {"method": "r²SCAN+U", "program": "dft", "energy_above_hull_meV_per_atom": 27, "magnetic_order": "antiferromagnetic"}, "notes_on_the_results": {"notes": ["By Löwdin's projections, Mn's d orbitals hold 4.98 electrons, and dxy + dx²−y² − (dxz + dyz)/2 − dz² is +0.03, with z along the axis of Vzz. These counts move charge from anions to cations, so they compare only between sites with like neighbours, and to about 0.03 electron. A positive imbalance makes Vzz more positive, but uneven p orbitals, which aren't counted, often outweigh it.", "The remaining notes are on the crystal's structure and ground state.", "Another structure of this formula, one from the Materials Project in space group Pnma, lies 15 meV per atom below the crystal."]}, "run_times": {"this_property": ["r²SCAN+U single point with electric field gradients (20 atoms, 192 k-points, spin-polarised): 11 s on 16 vCPUs (AMD EPYC).", "r²SCAN+U single point (20 atoms, 192 k-points, spin-polarised): 18 s on 16 vCPUs (AMD EPYC).", "Together these used 7.7 vCPU-minutes."]}}